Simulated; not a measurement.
{"formula": "Sr2MgBiSb", "space_group": "Cmc2_1", "property": "band gap under pressure", "method": {"name": "r²SCAN+rVV10, from cells of slightly less and more volume with the shape and atoms relaxed, at 0 K", "program": "dft", "known_error": "In our tests of r²SCAN on nine mostly stiff crystals without moments, the gap's dE/d ln V was on average 1.0 eV from the measured one and its dE/dP 7 meV per GPa, though a soft crystal's error per GPa can be many times that."}, "notes": ["The slopes leave out spin–orbit coupling, which can change them.", "The remaining notes are on the crystal's structure and ground state.", "Without spin–orbit coupling, the gap in r²SCAN+rVV10 of a compound of Pb, Bi or Po can be far wider than the real one, as it is in PbTe and Bi₂Te₃.", "With spin–orbit coupling a gap in r²SCAN+rVV10 is usually too narrow, so it needn't be nearer the real one than the gap without."], "structure": {"cell": {"a": 4.802, "b": 17.878, "c": 8.069}, "sites": [["Sr", "4a", 0, 0.0297, 0], ["Sr", "4a", 0, 0.2056, 0.3367], ["Mg", "4a", 0, 0.4046, 0.1571], ["Bi", "4a", 0, 0.4336, 0.7879], ["Sb", "4a", 0, 0.1708, 0.7431]], "relaxed_in": "r²SCAN+rVV10", "starting_structure": "a calculated one from the Open Quantum Materials Database"}, "values": {"gap_slope_with_pressure_meV_per_GPa": -85.9, "gap_slope_with_log_volume_eV": 2.73, "least_direct_gap_slope_with_log_volume_eV": 3.03, "hydrostatic_bulk_modulus_GPa": 31.7}, "ground_state": {"method": "r²SCAN+rVV10", "program": "dft", "energy_above_hull_meV_per_atom": 1, "band_gap_eV": 1.14, "band_gap_with_spin_orbit_eV": 0.75, "magnetic_order": "none"}, "notes_on_the_results": {"notes": ["With 2% less and more volume (steps of 0.02 in ln V), and the shape and atoms relaxed, the pressure changes by +0.65 and −0.62 GPa, which is a bulk modulus of 31.7 GPa. Each 1% of volume changes a by 0.14%, b by 0.26% and c by 0.60%.", "The r²SCAN+rVV10 gap changes by −58 meV when squeezed and by +51 meV when stretched, so dE/d ln V is 2.73 eV and dE/dP is −85.9 meV per GPa.", "The least direct gap changes by −61 meV when squeezed and by +60 meV when stretched, so its dE/d ln V is 3.03 eV and its dE/dP is −95.5 meV per GPa."]}, "run_times": {"this_property": ["r²SCAN+rVV10 relaxation in a fixed cell, 8 runs (10 atoms, 144 k-points): from 15 s (2 steps) to 32 s (4 steps) on 16 vCPUs (AMD EPYC), summing to 3.0 min.", "r²SCAN+rVV10 single point with band energies, 3 runs (10 atoms, 36 k-points): from 13 s (bands at 18 k-points) to 16 s (bands at 31 k-points) on 4 vCPUs (AMD EPYC), summing to 42 s.", "Together these used 51 vCPU-minutes."]}}